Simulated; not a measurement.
{"formula": "Y2NiPt3Si4", "space_group": "P-4m2", "property": "vacancy", "of": {"defect": "Si vacancy", "site": ["Si", "1d", 0, 0, 0.5], "charge": 0}, "method": {"name": "r²SCAN supercell, relaxed in a fixed cell", "program": "dft", "known_error": "In 25 pure metals the vacancy's energy was 0.3 eV from the measured one on average and up to 1.1 eV off; no alloy or metallic compound was checked, and of magnetic compounds only two oxides, whose O vacancies were 0.3 and 0.9 eV too high."}, "notes": ["It is in a supercell of 80 atoms that repeats every 11.6 Å.", "In the compound the chemical potential of Si is at most its element's, and wherever it is lower, the vacancy costs less by as much.", "An element's sites are numbered in the order in which the structure lists them.", "The values leave out spin–orbit coupling."], "structure": {"cell": {"a": 4.1, "c": 9.906}, "sites": [["Y", "2g", 0, 0.5, 0.2456], ["Ni", "1a", 0, 0, 0], ["Pt", "1b", 0.5, 0.5, 0], ["Pt", "2g", 0, 0.5, 0.6289], ["Si", "1c", 0.5, 0.5, 0.5], ["Si", "1d", 0, 0, 0.5], ["Si", "2g", 0, 0.5, 0.8724]], "relaxed_in": "r²SCAN", "starting_structure": "a calculated one from the Alexandria database"}, "values": {"formation_energy_with_its_atom_put_in_its_element_eV": 1.2, "the_same_with_no_atom_moved_eV": 1.35, "element_as": "Si (space group Fd-3m)", "change_of_net_moment_muB": 0.0}, "ground_state": {"method": "r²SCAN", "program": "dft", "energy_above_hull_meV_per_atom": 2, "magnetic_order": "none"}, "notes_on_the_results": {"notes": ["Of the sites that DFT relaxed, the cheapest is Si2.", "Relaxing moves the nearest atoms: 4 Pt by 0.07 Å inwards.", "A learned potential (PET-OMat) gave DFT its first guesses, and found no other low minimum by pushing the atoms around this vacancy. Also relaxed: Si1, 0.02 eV higher (its largest move is Pt's 0.08 Å). A further site was relaxed only with that potential, which puts Si3 higher, though it can misrank them."]}, "run_times": {"this_property": ["The learned potential PET-OMat, relaxations of a supercell with a vacancy (79 atoms, 3 defect positions): 46 s on 16 vCPUs (Intel Xeon).", "r²SCAN relaxation in a fixed cell, 3 runs (16 k-points): from 40 s (79 atoms, 4 steps) to 43 s (80 atoms, 4 steps) on 16 vCPUs, summing to 2.1 min.", "r²SCAN single point, 8 runs (79 atoms): from 28 s (16 k-points) to 1.7 min (5×5×5 k-mesh) on 16 vCPUs (AMD EPYC), summing to 8.1 min.", "r²SCAN single point, 2 runs (10 atoms): 10 s (128 k-points) and 32 s (1,000 k-points) on 4 vCPUs (AMD EPYC).", "Together these used 3.0 vCPU-hours.", "Its runs, timed or not, include those on the perfect crystal, but not any shared ones behind its element's energy."]}}